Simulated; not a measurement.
{"formula": "La2Ag2O2TeSe", "space_group": "P4mm", "property": "point defect", "of": {"defect": "Mg on La's site", "site": ["La", "1b", 0.5, 0.5, 0.5995]}, "method": {"name": "HSE06 supercell at one k-point, with the atoms held where r²SCAN left them after a search in PBEsol, and corrected for its size", "program": "VASP 6.6.1, with our DFT code for the band gap and the permittivities, and pydefect 0.10.1 for the correction"}, "notes": ["Charges from +1 to −1 were calculated, in a supercell of 64 atoms whose images lie 11.8 Å apart. There, at one mean-value k-point, away from Γ, VASP relaxed nine defect structures with PBEsol, and then, with r²SCAN, the best at each charge that the defect held. A relaxation stops, often at its first step in the second functional, once it is predicted to gain under 4 meV more in the first or 8 meV in the second, and that gain is counted. One that runs out of steps may have up to 50 meV left. The size correction (after Kumagai and Oba) uses a static permittivity of 17 to 23 by axis. Of two sites it is on the one that is lowest at a charge of −1, by 0.12 eV in PBEsol. Its other charges were started only there, and on another site its levels may differ.", "Only the nearest neighbours are listed, so longer bonds may be left out.", "A shallow level's depth isn't the hybrid's own, since the model takes its mass and permittivity from the study in r²SCAN.", "The remaining notes are on the crystal's structure and ground state.", "r²SCAN puts Cu's and Ag's filled d levels too high, so such a compound's gap is typically 0.6 to 1.1 eV too narrow, and can close.", "With spin–orbit coupling a gap in r²SCAN is usually too narrow, so it needn't be nearer the real one than the gap without."], "caution": "Some of these results are doubtful; see the notes after them.", "values": {"host_band_gap_eV": 2.05, "stable_charges": [0, -1], "transition_levels": [{"charges": "0/-1", "above_valence_band_eV": 0.03, "below_conduction_band_eV": 2.02, "kind": "shallow acceptor"}]}, "structure": {"cell": {"a": 4.183, "c": 9.701}, "sites": [["Ag", "2c", 0.5, 0, 0], ["La", "1a", 0, 0, 0.3555], ["La", "1b", 0.5, 0.5, 0.5995], ["O", "2c", 0.5, 0, 0.4788], ["Te", "1a", 0, 0, 0.7943], ["Se", "1b", 0.5, 0.5, 0.1888]], "relaxed_in": "r²SCAN", "starting_structure": "a calculated one from the Open Quantum Materials Database"}, "ground_state": {"method": "r²SCAN", "program": "our DFT code", "energy_above_hull_meV_per_atom": 3, "magnetic_order": "none"}, "notes_on_the_results": {"notes": ["VASP then ran HSE06 on two of the defect's structures and on the perfect cell, with the atoms held. Those are the states that were stable in r²SCAN or might become so, and the hybrid hasn't tested any other charge. The valence-band top is the perfect cell's highest level, moved by r²SCAN's step from its k-point to the true top, and the gap of 2.0 eV is HSE06's by our DFT code. These values leave out spin–orbit coupling, which narrows the ground state's gap by 0.19 eV.", "As the Fermi level rises through the gap, the defect's charge goes from 0 to −1. (0/−1) is shallow: no deeper state of its hole was found, and a hydrogen-like model with a calculated band mass of 0.77 free-electron masses binds it by roughly 0.025 eV. No positive state was found to be stable in the gap.", "Counting from the valence-band top, the study from r²SCAN's energies, in the same gap, has (0/−1) shallow, about 0.025 eV from the valence-band top by a hydrogen-like model.", "At a charge of −1, it has 4 O at 2.08 Å, where La had 4 O at 2.40 Å, and lies 0.8 Å off the site.", "In HSE06 some of the charge is in a band at a charge of 0, so that state is left out.", "These further numbers aren't settled. A state at a charge of 0 isn't counted, since some of the charge is in a band. If it is counted, then by HSE06's own states, at 0 and −1, (0/−1) lies 0.21 eV above the valence-band top. The energy of so spread a hole depends on the cell. At its one k-point, the perfect crystal's highest filled level lies 0.09 eV below the valence-band top, and the hole gains up to 0.10 eV by exchange with itself."], "on_the_method": {"known_error": "Only two deep acceptors' levels were checked, which were 0.06 and 0.13 eV deeper than measured."}}, "run_times": {"this_property": ["Our DFT code, r²SCAN single point (8 atoms, 64 k-points): 11 s on 4 vCPUs (AMD EPYC).", "Our DFT code, HSE06 single point with band energies (8 atoms, 64 k-points, bands at 1 k-point): 46 s on 16 vCPUs (AMD EPYC).", "Our DFT code, r²SCAN single point with band energies (8 atoms, 147 k-points, bands at 4 k-points): 12 s on 4 vCPUs (AMD EPYC).", "Our DFT code, r²SCAN DFPT Γ-point phonons, permittivity and Born charges with their ground state (8 atoms, 100 k-points, further k-points of its own for the field's response): 39 s on 16 vCPUs (AMD EPYC).", "pydefect, finite-size charge corrections, 9 runs: 2 to 3 s each on 4 vCPUs, summing to 20 s.", "Its runs, timed or not, include those on the perfect crystal, and the semilocal search for the defect's structures."]}}